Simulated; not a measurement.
{"formula": "RbTi2Br9", "space_group": "P2/c", "property": "point defect", "of": {"defect": "interstitial Br"}, "method": {"name": "HSE06 supercell at one k-point, with the atoms held where r²SCAN+rVV10 left them after a search in PBEsol, and corrected for its size", "program": "VASP 6.6.1, with our DFT code for the band gap and the permittivities, and pydefect 0.10.1 for the correction"}, "notes": ["Charges from +1 to −1 were calculated, in a supercell of 48 atoms whose images lie 11.6 Å apart. There, at one mean-value k-point, away from Γ, VASP relaxed nine defect structures with PBEsol, and then, with r²SCAN+rVV10, the best at each charge that the defect held. A relaxation stops, often at its first step in the second functional, once it is predicted to gain under 4 meV more in the first or 8 meV in the second, and that gain is counted. One that runs out of steps may have up to 50 meV left. The size correction (after Kumagai and Oba) uses a static permittivity of 6.6 to 10.7 by axis.", "Each charge's spin was chosen at a k-point that splits degenerate levels, and in PBEsol unless another came close there, so a higher one may be the true one. Only its likeliest places were calculated, so a lower one may have been missed. Only the nearest neighbours are listed, so longer bonds may be left out.", "The remaining notes are on the crystal's structure and ground state.", "The gap of a halide in r²SCAN+rVV10 is typically 25 to 35% too narrow, by our tests."], "caution": "Some of these results are doubtful; see the notes after them.", "structure": {"cell": {"a": 9.571, "b": 6.518, "c": 12.564, "beta": 113.09}, "sites": [["Rb", "2e", 0, 0.0856, 0.25], ["Ti", "4g", 0.3233, 0.245, 0.6321], ["Br", "2f", 0.5, 0.4571, 0.25], ["Br", "4g", 0.1067, 0.3985, 0.6534], ["Br", "4g", 0.2036, 0.0782, 0.0553], ["Br", "4g", 0.2944, 0.4022, 0.4541], ["Br", "4g", 0.4112, 0.0904, 0.8443]], "relaxed_in": "r²SCAN+rVV10", "starting_structure": "a guess, made by putting other elements into another crystal's structure, and relaxing or resizing it with learned potentials"}, "values": {"host_band_gap_eV": 2.69, "stable_charges": [1, 0, -1], "transition_levels": [{"charges": "+1/0", "above_valence_band_eV": 1.86, "below_conduction_band_eV": 0.83}, {"charges": "0/-1", "above_valence_band_eV": 2.08, "below_conduction_band_eV": 0.62}]}, "ground_state": {"method": "r²SCAN+rVV10", "program": "our DFT code", "energy_above_hull_meV_per_atom": 5, "magnetic_order": "none"}, "notes_on_the_results": {"notes": ["VASP then ran HSE06 on three of the defect's structures and on the perfect cell, with the atoms held. Those are the states that were stable in r²SCAN or might become so, and the hybrid hasn't tested any other charge. The valence-band top is the perfect cell's highest level, moved by r²SCAN's step from its k-point to the true top, and the gap of 2.7 eV is HSE06's by our DFT code.", "As the Fermi level rises through the gap, the defect's charge goes from +1 to 0, then −1. (+1/0) lies 1.86 eV above the valence-band top and 0.83 eV below the conduction-band bottom. (0/−1) lies 2.08 eV above the valence-band top and 0.62 eV below the conduction-band bottom.", "Counting from the valence-band top, the study from r²SCAN+rVV10's energies, in the same gap, has (+1/0) at 1.77 eV; (0/−1) at 2.00 eV.", "At a charge of −1, it has 1 Rb at 3.08 Å and 5 Br at 3.08 to 3.27 Å, and 2 Br atoms have moved 0.7 to 0.9 Å away from it. At a charge of 0, with one unpaired electron and 70% of the atoms' spin on one Br and two Ti, it has 2 Br at 2.68 Å, and 2 Br atoms have moved 0.8 Å away from it. At a charge of +1, it has 2 Br at 2.52 Å, and 2 Br atoms have moved 0.7 Å away from it.", "The charge 0 is stable by only 0.11 eV, which is within this method's error, so it may not be stable at all. HSE06 often makes so wide a gap too narrow, by a few tenths of an eV or, in the widest, by over 2 eV, so levels may lie further from one edge or both than is given, and one just inside the true gap may be missed."], "on_the_method": {"known_error": "This sort of defect wasn't checked systematically, but donors' levels deeper than 0.1 eV were 0.3 eV from measured ones on average, and anion vacancies' 0.5 eV."}}, "run_times": {"this_property": ["Our DFT code, r²SCAN single point (24 atoms, 12 k-points): 10 s on 4 vCPUs (Intel Xeon).", "Our DFT code, r²SCAN single point (24 atoms, 60 k-points): 14 s on 16 vCPUs (Intel Xeon).", "Our DFT code, r²SCAN single point with band energies, 4 runs (24 atoms): from 10 s (45 k-points, bands at 4 k-points) to 16 s (12 k-points, bands at 55 k-points) on 16 vCPUs, summing to 54 s.", "Our DFT code, HSE06 single point with band energies (24 atoms, 12 k-points, bands at 3 k-points): 2.4 min on 32 vCPUs (Intel Xeon).", "Our DFT code, r²SCAN DFPT Γ-point phonons, permittivity and Born charges with their ground state (24 atoms, 24 k-points, further k-points of its own for the field's response): 94 s on 16 vCPUs (AMD EPYC).", "pydefect, finite-size charge corrections, 11 runs: 2 to 3 s each on 4 vCPUs, summing to 23 s.", "Its runs, timed or not, include those on the perfect crystal, and the semilocal search for the defect's structures."]}}